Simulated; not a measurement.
{"formula": "Ag2AuBi", "space_group": "P4/mmm", "property": "plasma frequency and Fermi velocity", "method": {"name": "r²SCAN", "program": "The DFT code and BoltzTraP2 26.3.1", "known_error": "In our tests on 28 metals, its plasma frequencies missed the measured ones by 13% in the median and were mostly too high, most of all in the magnets Fe and FeSn, at 1.7 and 2.6 times the measured."}, "notes": ["BoltzTraP2 interpolated the bands from 576 irreducible k-points. The sums over the Fermi surface are at 300 K, without spin–orbit coupling. The plasma frequency is Drude's, unscreened. All electrons are taken to have one mean free path λ, which isn't calculated. Correlations that make electrons heavier are left out."], "structure": {"cell": {"a": 4.315, "c": 4.387}, "sites": [["Ag", "2e", 0, 0.5, 0.5], ["Au", "1a", 0, 0, 0], ["Bi", "1c", 0.5, 0.5, 0]], "relaxed_in": "r²SCAN", "starting_structure": "a calculated one from the Alexandria database"}, "values": {"plasma_frequency_eV": 7.46, "rms_fermi_velocity_1e5_m_per_s": 12.1, "resistivity_times_mean_free_path_1e-16_ohm_m2": 11.0, "lowest_plasma_frequency_eV": 6.95, "highest_plasma_frequency_eV": 7.71, "resistivity_times_mean_free_path_along_best_axis_1e-16_ohm_m2": 10.5, "resistivity_times_mean_free_path_along_worst_axis_1e-16_ohm_m2": 12.1}, "ground_state": {"method": "r²SCAN", "program": "dft", "energy_above_hull_meV_per_atom": 125, "magnetic_order": "none"}, "notes_on_the_results": {"notes": ["The plasma frequency is 7.71 eV in the ab plane and 6.95 along c, with a root mean square of 7.46. On their own k-mesh, these sums have 0.30 states per eV and atom at the Fermi level.", "The resistivity times λ is 10.5 × 10⁻¹⁶ Ω m² in the ab plane and 12.1 along c, with a harmonic mean of 11.0."]}, "run_times": {"this_property": ["r²SCAN single point with band energies, 5 runs (4 atoms, 588 k-points): from 13 s (bands at 100 k-points) to 26 s (bands at 576 k-points) on 4 vCPUs (Intel Xeon), summing to 90 s.", "BoltzTraP2, band interpolation and Boltzmann transport, 3 runs (4 atoms, 4 bands): from 6 s (100 irreducible k-points) to 8 s (576 irreducible k-points) on 4 vCPUs (AMD EPYC), summing to 22 s.", "Together these used 7.5 vCPU-minutes."]}}